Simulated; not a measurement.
{"formula": "BaZnS2", "space_group": "Pnma", "property": "Seebeck coefficient against doping and temperature", "of": {"carriers": "holes"}, "method": {"name": "Boltzmann equation at a constant relaxation time, on r²SCAN's bands with spin–orbit coupling and without rVV10", "program": "The DFT code and BoltzTraP2 26.3.1", "known_error": "In our only tests with gaps over 1 eV in r²SCAN, on three oxides and TiCoSb, whose gaps reach 2.2 eV, it fell short of all 14 measured coefficients, typically by a third. Our checks add no k-points between the lines that a note describes, so a value can occasionally be off by several times what they show, above all where many bands cross near an edge, as in a supercell."}, "notes": ["Each mass is that of one parabolic band with as many holes and the same conductivity or Seebeck coefficient.", "The values without an axis are for grains of all orientations side by side.", "While one sign of carrier conducts, the coefficient depends on how the relaxation time changes with energy, and not on its length. The second set of values has scattering in proportion to the density of states, which in doped crystals missed measurements by more, nearly always falling short, and sometimes had the wrong sign.", "The highest power factor is sought among the dopings of 10¹⁷ to 10²¹ per cm³ that give the coefficient the carriers' own sign, and leave the Fermi level within 0.5 eV of the gap.", "Doping only moves the Fermi level in the static crystal's bands, which is crude at 10²¹ per cm³. Phonon drag and polarons are left out, and whether the crystal can be so doped or so heated isn't calculated.", "The remaining notes are on the crystal's structure and ground state.", "The gap in r²SCAN+rVV10 is typically 20 to 30% too narrow, by our tests."], "values": {"net_doping_per_cm3": [1e+18, 1e+19, 1e+20, 1e+21], "seebeck_coefficient_microvolt_per_K": {"300 K": [526, 330, 152, 39], "600 K": [623, 425, 234, 78], "900 K": [678, 480, 285, 115]}, "seebeck_coefficient_with_scattering_by_density_of_states_microvolt_per_K": {"300 K": [468, 273, 102, 25], "600 K": [562, 365, 177, 42], "900 K": [617, 420, 226, 62]}, "seebeck_coefficient_by_axis_microvolt_per_K": {"a": {"300 K": [526, 330, 152, 39], "600 K": [623, 425, 234, 74], "900 K": [674, 476, 281, 104]}, "b": {"300 K": [538, 343, 167, 56], "600 K": [652, 455, 264, 118], "900 K": [727, 529, 336, 172]}, "c": {"300 K": [517, 320, 138, 4], "600 K": [594, 396, 203, 65], "900 K": [660, 462, 269, 148]}}, "conductivity_over_relaxation_time_1e18_per_ohm_m_s": {"300 K": [0.039, 0.39, 3.6, 27], "600 K": [0.033, 0.33, 3.2, 25], "900 K": [0.029, 0.29, 2.8, 23]}, "conductivity_over_relaxation_time_by_axis_1e18_per_ohm_m_s": {"a": {"300 K": [0.098, 0.97, 9.2, 69], "600 K": [0.085, 0.84, 8.2, 64], "900 K": [0.073, 0.73, 7.1, 57]}, "b": {"300 K": [0.0076, 0.076, 0.75, 7.8], "600 K": [0.0077, 0.077, 0.77, 8.2], "900 K": [0.008, 0.08, 0.81, 8.7]}, "c": {"300 K": [0.011, 0.11, 0.97, 3.6], "600 K": [0.008, 0.08, 0.73, 3.6], "900 K": [0.0062, 0.062, 0.58, 4.0]}}, "fermi_level_below_the_valence_band_top_eV": {"300 K": [-0.09, -0.03, 0.05, 0.23], "600 K": [-0.25, -0.13, 0.0, 0.22], "900 K": [-0.43, -0.25, -0.06, 0.19]}, "conductivity_mass_in_electron_masses": {"300 K": [0.73, 0.73, 0.78, 1.1], "600 K": [0.84, 0.85, 0.88, 1.1], "900 K": [0.96, 0.97, 0.99, 1.2]}, "seebeck_mass_in_electron_masses": {"300 K": [1.3, 1.3, 1.3, 1.3], "600 K": [1.4, 1.4, 1.4, 1.4], "900 K": [1.4, 1.4, 1.4, 1.4]}, "highest_power_factor_over_relaxation_time_1e10_W_per_m_K2_s": {"300 K": 8.5, "600 K": 21, "900 K": 33}, "doping_at_that_power_factor_per_cm3": {"300 K": 1e+20, "600 K": 3e+20, "900 K": 5e+20}, "seebeck_coefficient_at_that_power_factor_microvolt_per_K": {"300 K": 130, "600 K": 151, "900 K": 158}, "gap_of_these_bands_eV": 2.22}, "structure": {"cell": {"a": 7.008, "b": 4.023, "c": 13.862}, "sites": [["Ba", "4c", 0.2316, 0.25, 0.1272], ["Zn", "4c", 0.2569, 0.25, 0.8617], ["S", "4c", 0.0125, 0.25, 0.7454], ["S", "4c", 0.2553, 0.25, 0.4494]], "relaxed_in": "r²SCAN+rVV10", "starting_structure": "a calculated one from the Open Quantum Materials Database"}, "ground_state": {"method": "r²SCAN+rVV10", "program": "dft", "energy_above_hull_meV_per_atom": 27, "magnetic_order": "none"}, "notes_on_the_results": {"notes": ["The bands have a gap of 2.22 eV, against a gap of 2.22 eV without spin–orbit coupling.", "The sums count the calculated bands' states within 1.2 eV of the band edges, with BoltzTraP2's limit on the Fermi function's argument (fd._FD_XMAX) set to 60. For the second set, our script finds the mean squared velocity at each energy in bins of 0.005 meV, on up to eight randomly shifted k-meshes.", "BoltzTraP2 interpolated the bands from 637 k-points that symmetry leaves distinct, and misses further points near the edges by about 1 meV. The crystal's lattice planes lie up to 13.9 Å apart, so each k-point near a band edge was put on a line of 16 across the zone, at right angles to those planes. As a check, the sums were repeated with lines of half as many, and with a Fourier series that is smoother from one line to the next, each time with other random shifts. That changes the given tables of Seebeck coefficients and conductivities by 4% or less, with a coefficient's size taken as at least 86 μV/K and at most 500."]}, "run_times": {"this_property": ["r²SCAN single point, 2 runs (16 atoms): 10 s (24 k-points) and 19 s (96 k-points) on 4 vCPUs (AMD EPYC).", "r²SCAN single point with band energies (16 atoms, 24 k-points, bands at 72 k-points): 12 s on 16 vCPUs (AMD EPYC).", "r²SCAN single point with band energies (16 atoms, 24 k-points, bands at 5 k-points): 10 s on 4 vCPUs (AMD EPYC).", "r²SCAN+SOC single point with band energies, 3 runs (16 atoms, 24 k-points): from 38 s (bands at 30 k-points) to 73 s (bands at 146 k-points) on 16 vCPUs, summing to 2.7 min.", "r²SCAN+SOC single point with band energies, 2 runs (16 atoms, 24 k-points, bands at 203 k-points): 2.5 to 3.5 min each on 16 vCPUs (Intel Xeon).", "BoltzTraP2, band interpolation and Boltzmann transport, 3 runs (16 atoms, 15 bands): from 12 s (339 irreducible k-points) to 20 s (637 irreducible k-points) on 4 vCPUs, summing to 47 s.", "Together these used 2.5 vCPU-hours."]}}